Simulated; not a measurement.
{"formula": "Tm5Si2Sb2", "space_group": "Cmce", "property": "Bader charges", "method": {"name": "r²SCAN, with Bader's analysis of the density", "program": "our DFT code", "known_error": "In our tests on ten compounds of lanthanides with 4f in the core, our DFT code's charge on the lanthanide was 0.03 to 0.08 e higher than VASP's, and no other element's differed by more."}, "notes": ["Sites are numbered by element in the order of the structure's list, and are given only where an element's atoms differ by 0.05 e or more.", "A Bader charge is not an oxidation state: in a salt it's usually smaller, and in an alloy it also counts how the atoms share the space.", "Our own script averages the atoms' charges, and gives any maximum of the density on a bond between two like atoms of a non-metal or metalloid to those atoms.", "Electrons between the atoms, as in an electride, count as an atom's unless the density has a maximum there.", "The values leave out spin–orbit coupling.", "The remaining notes are on the crystal's structure and ground state.", "Tm is calculated as trivalent, with its 4f electrons held in the core, so their moment and levels are left out. Its PAW file is pslibrary's, regenerated with an added f projector that was set by agreement with VASP.", "The ground state's values with spin–orbit coupling are our DFT code's without it, plus the changes that VASP finds in r²SCAN, since our DFT code can't add it with our PAW files that hold 4f electrons in the core."], "structure": {"cell": {"a": 14.833, "b": 7.727, "c": 7.749}, "sites": [["Tm", "4a", 0, 0, 0], ["Tm", "16g", 0.1249, 0.1641, 0.336], ["Si", "8f", 0, 0.1349, 0.6338], ["Sb", "8d", 0.2051, 0, 0]], "relaxed_in": "r²SCAN", "starting_structure": "a measured one from the Crystallography Open Database"}, "values": {"mean_charges_e": {"Tm": 1.5, "Si": -1.99, "Sb": -1.75}, "charges_of_unlike_sites_e": {"Tm1": 1.4, "Tm2": 1.52}, "mean_basin_volumes_Å3": {"Tm": 17.0, "Si": 29.2, "Sb": 39.3}}, "ground_state": {"method": "r²SCAN", "program": "our DFT code", "energy_above_hull_meV_per_atom": 0, "magnetic_order_without_4f_moments": "none"}, "run_times": {"this_property": ["Our DFT code, r²SCAN single point with Bader charges (18 atoms, 200 k-points): 23 s on 16 vCPUs (AMD EPYC)."]}}